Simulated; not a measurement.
{"formula": "Sc2MgAl", "space_group": "P4/mmm", "property": "orbital make-up of the electronic states", "method": {"name": "r²SCAN, with Löwdin's projections of the states", "program": "our DFT code", "known_error": "In our tests on 61 crystals, our DFT code and VASP agreed within 0.05 eV on a centre and 1 point on a share nine times in ten, but another choice of orbitals often changes a share by 10 to 60% of itself, and typically moves a centre by 0.1 eV, or by 0.3 for an early metal's d and 0.7 for a metal's p."}, "notes": ["Our DFT code projects the states on free atoms' orbitals, made orthogonal by Löwdin's method, and our own script averages over energy, so counts and shares are approximate.", "A shell's centre is the mean energy of the middle 80% of its filled states, over all its element's atoms, and its marks are the means around their 10% and 90% points. Its count includes its share of the bonds, so a formally empty shell has one too.", "Energies are from the Fermi level, and states are counted down to −17 eV. A shell may have gaps between its marks, so its centre is a mean and needn't be a level. Weight in a distant band can pull a mark far out, and the centre too.", "Densities of states are of both spins, and are converged to about 5%, except beside narrow peaks and in dips. Those at the Fermi level are averaged over about 0.1 eV, so beside a steep edge they take in its tail.", "The rest of the states lies in shells that aren't named, such as most elements' outer s, or in no orbital, as between the atoms. Most metals' empty p shells aren't projected on, so their neighbours' counts and shares take in part of that weight.", "The d shell of Sc is wide enough to take in part of the neighbours' states, so its weight in the filled states and at the Fermi level can be too high."], "values": {"filled_shells": {"Sc 3d": {"electrons_per_atom": 2.0, "centre_eV": -1.25, "lower_mark_eV": -3.5, "upper_mark_eV": -0.1}, "Al 3p": {"electrons_per_atom": 2.8, "centre_eV": -2.09, "lower_mark_eV": -4.4, "upper_mark_eV": -0.8}}, "states_at_the_fermi_level_per_eV_per_atom": 0.68, "mean_states_per_eV_per_atom_in_ranges_from_the_fermi_level": {"−1.5 to 0 eV": 0.73, "−0.3 to 0 eV": 0.92, "0 to 0.3 eV": 0.58, "0 to 1.5 eV": 0.83}, "shares_at_the_fermi_level_percent": {"Sc 3d": 78, "Al 3p": 8, "the rest": 14}, "states_at_the_fermi_level_per_eV_per_atom_of_its_element": {"Sc 3d": 1.06, "Al 3p": 0.21}}, "structure": {"cell": {"a": 4.876, "c": 3.516}, "sites": [["Sc", "2e", 0, 0.5, 0.5], ["Mg", "1a", 0, 0, 0], ["Al", "1c", 0.5, 0.5, 0]], "relaxed_in": "r²SCAN", "starting_structure": "a calculated one from the Open Quantum Materials Database"}, "ground_state": {"method": "r²SCAN", "program": "our DFT code", "energy_above_hull_meV_per_atom": 20, "magnetic_order": "none"}, "notes_on_the_results": {"notes": ["Within 1.5 eV of the Fermi level the density of states, per eV and atom and averaged over about 0.1 eV, is highest (1.52) at the upper end of that range. Within 1.5 eV of the Fermi level it is lowest (0.38) at −0.60 eV.", "The remaining notes are on the crystal's structure and ground state.", "The crystal lies 20 meV per atom above another structure of this formula, one from the Materials Project in space group Fm-3m."]}, "run_times": {"this_property": ["Our DFT code, r²SCAN single point with density of states (4 atoms, 490 k-points, 3,724-point k-mesh for the density of states): 17 s on 4 vCPUs (AMD EPYC)."]}}